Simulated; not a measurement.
{"formula": "LaMgZn", "space_group": "P-62m", "property": "surface energy and work function", "of": {"face": "(1 1 -2 1)", "terminations": ["MgZn, with La at 0.50 Å beneath it as cut", "2 Zn, with 2 La at 0.23 Å beneath it as cut"]}, "method": {"name": "r²SCAN on a slab", "program": "dft", "known_error": "In our r²SCAN tests, work functions were 0.2 eV too low on average and up to 0.7 (37 faces of 16 crystals), and five elements' mean surface energies within 21% of measurement; compounds' are untested."}, "notes": ["The surface stress is rough: in our test on one face of a metal, it went from 0.8 to 1.9 N/m with the mesh and the thickness.", "The cut breaks 11.6 La–Mg (3.48 to 3.60 Å), 9.0 La–Zn (3.14 to 3.25 Å), 6.4 Mg–Zn (2.91 to 2.95 Å), 5.2 La–La (3.87 Å) and 2.6 Mg–Mg (3.06 Å) bonds per nm², for the two new faces together.", "The slab's two sides differ, so its energy and stress are their means, and any pair of numbers is in the order of the terminations.", "The slab is bare and stoichiometric. A learned potential (PET-OMat) chose its cut and starting positions, from which r²SCAN relaxed it, with its middle held. A reconstruction may have been missed, and no other thickness was tried."], "values": {"mean_surface_energy_J_per_m2": 0.92, "work_function_eV": [3.5, 3.11], "mean_tensile_surface_stress_averaged_over_directions_N_per_m": 0.6, "outer_atoms_move_out_from_slab_middle_A": [{"Mg": -0.11, "Zn": -0.21}, {"Zn": -0.26}]}, "structure": {"cell": {"a": 7.46, "c": 4.713}, "sites": [["La", "3f", 0.4207, 0, 0], ["Mg", "3g", 0.7631, 0, 0.5], ["Zn", "1a", 0, 0, 0], ["Zn", "2d", "1/3", "2/3", 0.5]], "relaxed_in": "r²SCAN", "starting_structure": "a calculated one from the Open Quantum Materials Database", "slab": {"atoms": 36, "thickness_A": 11.7, "surface_cell": {"a": 8.82, "b": 8.82, "gamma": 94.1}}}, "ground_state": {"method": "r²SCAN", "program": "dft", "energy_above_hull_meV_per_atom": 0, "magnetic_order": "none"}, "notes_on_the_results": {"notes": ["Another cut of this face gives 0.97 J/m², as the mean of its two sides."]}, "run_times": {"this_property": ["The learned potential PET-OMat, first guess at the structure, which DFT may not use (9 atoms): 8 s on 4 vCPUs (AMD EPYC).", "The learned potential PET-OMat, screening and relaxations of candidate slabs, 3 runs (at most 112 atoms): from 35 s (1 face) to 2.7 min (11 faces) on 16 vCPUs, summing to 4.0 min.", "r²SCAN relaxation in a fixed cell, 4 runs (cell with vacuum): from 25 s (18 atoms, 40 k-points, 5 steps) to 9.0 min (72 atoms, 15 k-points, 8 steps) on 16 vCPUs, summing to 11 min.", "r²SCAN single point, 5 runs: from 21 s (27 atoms, 64 k-points, cell with vacuum) to 5.3 min (72 atoms, 28 k-points, cell with vacuum) on 16 vCPUs, summing to 9.2 min.", "r²SCAN single point, 3 runs (9 atoms): from 28 s (896 k-points) to 3.5 min (1,127 k-points) on 4 vCPUs, summing to 5.7 min.", "Together these used 6.8 vCPU-hours.", "These runs were for 4 cuts of its faces together."]}}